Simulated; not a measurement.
{"formula": "CrFe5Pt6", "space_group": "Cmmm", "property": "relaxed structure and formation energy", "method": {"name": "r²SCAN", "program": "our DFT code", "known_error": "On magnetic metals in our tests, it missed measured formation enthalpies by 0.08 eV per atom and volumes by 2% on average. Its competing phases and elements may have used any of our builds. Put on one zero, their energies agreed within 0.13 meV per atom in nine of ten, but about one magnetic run in fifty ended in another state."}, "notes": ["A learned potential took the relaxation's first steps, and DFT finished it. No distortion of lower symmetry was looked for, except any that an order of spins or orbitals brings, so the crystal may be unstable against one.", "The values with spin–orbit coupling rest on a further run, with no atom moved and the spins started along c. All the others leave it out. In our tests on six compounds, our DFT code and VASP differed by 0.01 eV per atom on average in the coupling's effect on the formation energy.", "The hull is built from a list of measured and predicted phases of these elements, in the same method. Most of those were relaxed by a learned potential and then loosely by DFT, which in a few left the potential's cell as it was.", "In our tests the cohesive energies of 22 transition metals missed by 0.4 eV per atom on average, and a compound carries its elements' errors in proportion.", "The states at the Fermi level are averaged over about 0.1 eV.", "A label such as Fe1 counts that element's sites, in the structure's order.", "The formation energy is relative to antiferromagnetic bcc Cr, ferromagnetic bcc Fe and fcc Pt.", "Our list of phases has no other structure of this formula, so none was compared.", "r²SCAN puts the magnetic metals Cr, Fe and Co too low in energy beside many of their compounds, so one that has been made can seem unstable, most of all where that element is among its competing phases. In our tests, the formation energies of CoSb, Co₂P, Zr₂Co, HfCo₂, FeGe, FeSi and Cr₃Si lay about 0.1 to 0.2 eV per atom above measured ones, but those of Pt's alloys with Cr or Fe (CrPt₃, FePt, FePt₃ and Fe₃Pt) lay about as far below.", "r²SCAN can give a metal moments that are too large, or that the real one lacks, and can choose the wrong order."], "structure": {"cell": {"a": 3.856, "b": 11.605, "c": 7.503}, "sites": [["Cr", "2a", 0, 0, 0], ["Fe", "2d", 0, 0, 0.5], ["Fe", "4i", 0, 0.3321, 0], ["Fe", "4j", 0, 0.3308, 0.5], ["Pt", "4l", 0, 0.5, 0.2518], ["Pt", "8n", 0, 0.1666, 0.2491]], "relaxed_in": "r²SCAN", "before_relaxation": {"source": "a calculated one from the Alexandria database", "space_group": "Cmmm", "cell": {"a": 3.862, "b": 11.59, "c": 7.549}, "sites": [["Cr", "2a", 0, 0, 0], ["Fe", "2d", 0, 0, 0.5], ["Fe", "4i", 0, 0.3332, 0], ["Fe", "4j", 0, 0.3322, 0.5], ["Pt", "4l", 0, 0.5, 0.2496], ["Pt", "8n", 0, 0.1667, 0.2493]]}}, "values": {"formation_energy_eV_per_atom": -0.356, "energy_above_hull_meV_per_atom": 8, "cohesive_energy_eV_per_atom": 5.43, "band_gap_eV": 0.0, "states_at_fermi_level_per_eV_per_atom": 0.63, "unenhanced_sommerfeld_coefficient_mJ_per_K2_per_mol_of_atoms": 1.48, "density_g_per_cm3": 14.86, "volume_Å3_per_atom": 13.99, "magnetic_order": "ferrimagnetic", "kind_of_order_is_decided_in_this_method": true, "net_moment_μB_per_formula_unit": 14.34, "formation_energy_with_spin_orbit_eV_per_atom": -0.342, "band_gap_with_spin_orbit_eV": 0.0, "states_at_fermi_level_with_spin_orbit_per_eV_per_atom": 0.62, "dimensions_of_bonding": 3, "is_polar": false, "nearest_neighbours_Å": {"Fe–Pt": 2.68, "Cr–Pt": 2.69}, "neighbours": {"Cr": "8 Pt (4 at 2.69 and 4 at 2.70 Å) and 4 Fe at 2.74 Å [cuboctahedron]", "Fe1": "8 Pt (4 at 2.68 and 4 at 2.70 Å) and 4 Fe at 2.75 Å [cuboctahedron]", "Fe2": "8 Pt (2 at 2.68, 4 at 2.69 and 2 at 2.71 Å), 2 Fe at 2.71 Å and 2 Cr at 2.74 Å [cuboctahedron]", "Fe3": "8 Pt (2 at 2.68, 4 at 2.69 and 2 at 2.71 Å) and 4 Fe (2 at 2.69 and 2 at 2.75 Å) [cuboctahedron]", "Pt1": "6 Fe (2 at 2.68 and 4 at 2.71 Å), 2 Cr at 2.70 Å and 4 Pt at 2.73 Å [cuboctahedron]", "Pt2": "7 Fe (2 at 2.68, 4 at 2.69 and 1 at 2.70 Å), 1 Cr at 2.69 Å and 4 Pt at 2.73 Å [cuboctahedron]"}, "shortest_distances_of_other_pairs_Å": {"Cr–Cr": 3.86}, "lowest_mixture_of_other_formulas": [{"formula": "FePt", "space_group": "P4/mmm", "share_of_atoms": 0.833, "formation_energy_eV_per_atom": -0.341, "structure_is_from": "the Materials Project"}, {"formula": "CrPt", "space_group": "P4/mmm", "share_of_atoms": 0.167, "formation_energy_eV_per_atom": -0.477, "structure_is_from": "the Materials Project"}], "energy_above_that_mixture_meV_per_atom": 8}, "notes_on_the_results": {"notes": ["The relaxed crystal is itself among the listed phases, one from Alexandria."]}, "run_times": {"relaxation_and_ground_state": ["The learned potential PET-OMat, first guess at the structure, which DFT may not use (12 atoms): 11 s on 4 vCPUs (AMD EPYC).", "Our DFT code, r²SCAN single point, 25 runs (12 atoms): from 17 s (48 k-points, spin-polarised) to 63 s (225 k-points, spin-polarised, light settings) on 4 vCPUs (AMD EPYC), summing to 16 min.", "Our DFT code, r²SCAN single point, 26 runs (spin-polarised): from 13 s (12 atoms, 300 k-points, light settings) to 65 s (24 atoms, 150 k-points, light settings) on 16 vCPUs, summing to 13 min.", "Our DFT code, r²SCAN relaxation, 4 runs (spin-polarised): from 30 s (12 atoms, 240 k-points, 6 steps) to 2.6 min (24 atoms, 120 k-points, 11 steps) on 16 vCPUs (AMD EPYC), summing to 5.4 min.", "Our DFT code, r²SCAN single point (24 atoms, 120 k-points, spin-polarised, light settings): 77 s on 16 vCPUs (AMD EPYC).", "Our DFT code, r²SCAN single point with band energies (12 atoms, 540 k-points, bands at 204 k-points, spin-polarised): 34 s on 16 vCPUs (AMD EPYC).", "Our DFT code, r²SCAN single point with density of states (12 atoms, 108 k-points, 864-point k-mesh for the density of states, spin-polarised): 20 s on 16 vCPUs (AMD EPYC).", "Our DFT code, r²SCAN+SOC single point with density of states (12 atoms, 108 k-points, 864-point k-mesh for the density of states): 50 s on 16 vCPUs (AMD EPYC).", "Together these used 6.8 vCPU-hours."]}}